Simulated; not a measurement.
{"formula": "AgZrF6", "space_group": "P-1", "property": "electric field gradients and quadrupole couplings", "method": {"name": "r²SCAN", "program": "dft", "known_error": "In our tests on 74 crystals, none a known magnet or with a U, 83 quadrupole couplings lay typically 10% from the measured ones, but small ones can be far off, and in four salts with nearly degenerate d orbitals Fe's Mössbauer splittings were mostly 1.6 to 3 times too large."}, "notes": ["The gradients are for atoms at rest. Vzz is the tensor's principal value of largest size. A coupling is the size of eQVzz/h, for the isotope's tabulated quadrupole moment Q (Stone, IAEA, INDC(NDS)-0833, 2021). A site's number counts its element's sites in the structure's order.", "The gradients are those of the magnetic state, whose order, uneven filling of the orbitals or slight distortion can give a site a gradient or an asymmetry that the structure's symmetry forbids. Where it makes a site's atoms differ, the largest is given. An NQR line leaves out the hyperfine field of that order, which would split it.", "The remaining notes are on the crystal's structure and ground state.", "r²SCAN can choose the wrong magnetic order, or give one to a crystal that really has none."], "caution": "The crystal's structure or ground state is in some doubt; see the notes after the results.", "structure": {"cell": {"a": 5.294, "b": 5.248, "c": 5.757, "alpha": 64.97, "beta": 88.95, "gamma": 61.38}, "sites": [["Ag", "1a", 0, 0, 0], ["Zr", "1f", 0.5, 0, 0.5], ["F", "2i", 0.139, 0.1198, 0.2611], ["F", "2i", 0.2415, 0.1522, 0.7366], ["F", "2i", 0.4237, 0.4489, 0.2774]], "relaxed_in": "r²SCAN", "starting_structure": "a calculated one from the Alexandria database"}, "values": {"sites": {"Ag": {"Vzz_1e21_V_per_m2": -25.5, "asymmetry": 0.08}, "Zr": {"Vzz_1e21_V_per_m2": -10.0, "asymmetry": 0.1, "Vzz_axis": "towards a neighbouring F", "isotope": "91Zr", "quadrupole_coupling_size_MHz": 42.7, "highest_NQR_line_MHz": 12.8}, "F1": {"Vzz_1e21_V_per_m2": 10.4, "asymmetry": 0.21}, "F2": {"Vzz_1e21_V_per_m2": 10.1, "asymmetry": 0.15}, "F3": {"Vzz_1e21_V_per_m2": 3.15, "asymmetry": 0.27}}}, "ground_state": {"method": "r²SCAN", "program": "dft", "energy_above_hull_meV_per_atom": 70, "magnetic_order": "antiferromagnetic"}, "notes_on_the_results": {"notes": ["The remaining notes are on the crystal's structure and ground state.", "Learned potentials relaxed some other structures of this formula and put them higher, and DFT didn't calculate them, so one may still be lower.", "Without a U, the gap in r²SCAN of a compound with moments on an open d shell can be several times too narrow."]}, "run_times": {"this_property": ["r²SCAN single point with electric field gradients (16 atoms, 168 k-points, spin-polarised): 19 s on 16 vCPUs (AMD EPYC)."]}}